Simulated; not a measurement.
{"film": "amorphous In–Ga–Zn oxide (In:Ga:Zn = 2:3:1)", "defect": "two H in an oxygen vacancy", "method": "Plane-wave PAW DFT in VASP 6.6.1, with the potentials In_d, Ga_d_GW, Zn, O and H, at 450 eV, in a periodic amorphous cell of about 72 metal atoms, made self-consistent at the one k-point (¼, ¼, ¼). Each run begins with a rough one in PBEsol, which in a charged cell gives a BRMIX warning, as it starts from neutral atoms. Every run is a single point at a structure that r²SCAN relaxed in our DFT code, in a cell that a learned potential had quenched. A defect's structure is a minimum from a search about one site. It needn't be the lowest there, nor its charge the stable one. The cell has one defect for about 100 O, and a uniform background cancels any charge. Its O are matched to the perfect film's by the least movement, which also names any vacant site, and a distance from the defect is from the nearest of that site and its H. r²SCAN and LAK are meta-GGAs, and HSE06 is a screened hybrid. A shift is a core electron's binding energy, as XPS sees it, less its element's mean in the perfect cell. An initial-state shift has no hole, and is that of the depth of r²SCAN's 1s level, for the metals too. A shift with the hole comes from the cost in total energy of taking an electron from one atom's O 1s, In 3d, Ga 2p or Zn 2p shell and out of the cell, while the valence electrons relax, without spin, and the atoms and the other core electrons are held. That cost less the 1s level's depth is set against its mean over eight O, or two atoms of that metal, drawn at random from the perfect cell, and the difference is added to the initial-state shift. A defect's cell is aligned with the perfect one on the levels of the half of the atoms that lie furthest from the defect. The atoms described are any hydroxyl's O, the nearest metal to any H on metal and, where electrons are trapped, the nearby metal or pair of metals whose spheres gain most s electrons in r²SCAN. Beside an H, those must also match the metals that hold the electrons in our DFT code. If that leaves no O or no metal, the most changed one is added, which is that within 4 Å whose 1s level the defect moves most, up or down. In, Ga and Zn count as bonded to O within 2.65, 2.35 and 2.5 Å, and to H within 2.45, 2.2 and 2.25, and H to O within 1.3.", "film's_making": "The film is modelled by 8 cubic, periodic and stoichiometric cells of 174 atoms, with no surface and no hydrogen of their own. A learned potential cooled each from a melt, at 10 K/ps from 1,900 to 700 K, at no pressure. r²SCAN relaxed the cells to zero pressure, though a cube keeps a shear stress of about 1 GPa, and aged them: it put a vacancy (neutral, and +2) or a proton at each O, or a hydride beside each metal atom, relaxed, undid that and relaxed again, and kept any form that was over 0.04 eV lower with no O–O or metal–metal bond. A wider search can still find lower ones. A sputtered or ALD film isn't made so, and its structure may differ.", "known_errors": "An initial-state shift can have the wrong sign beside a defect: in our first 450 or so defects, r²SCAN's hole added 0.4 to 1.0 eV at a hydroxyl, and took 0.3 to 1.0 eV from a metal with trapped electrons, 0.2 ± 0.1 from a hydride's metal and 0.1 ± 0.2 from an O beside a vacancy. Beside a charged defect that was alone, with no free carriers, the shifts would be roughly 0.2 eV higher for each positive charge and lower for each negative one, which can be 100% of them, and that isn't added. The few drawn atoms leave the zero of the shifts with a hole unsure by about 0.04 eV, or 8% of a shift of 0.5 eV. In five defects' cells, a cutoff of 600 eV or four k-points moved r²SCAN's shifts by at most 0.01 eV, or 2% of their mean size. Between gases, such shifts were within about 5% of those of PySCF with all electrons, though each metal had only two or three gases. No larger cell was tried, and no second code has repeated a film.", "lab_check": "Against hydroxyls' measured O 1s shifts in eight crystalline hydroxides and oxyhydroxides, r²SCAN's were 14% (0.16 eV) off on average, mostly too small, which passes our bar of 25%. LAK's and HSE06's were 12% off. In amorphous InGaZnO₄, ZnGa₂O₄ and ZnAl₂O₄, seven separations of O 1s from a metal's line, less the same in that metal's own oxide, were 92% (0.23 eV) off in r²SCAN, which misses that bar, though the sources themselves scatter by 0.1 to 0.3 eV. The shifts of metal–metal bonds in GaSe and InSe had the right sign and were 33% too small, but are too few for a test. No shift at a vacancy or a hydride was checked.", "series": "XPS shifts: pairs of H in oxygen vacancies in amorphous In–Ga–Zn oxide (In:Ga:Zn = 2:3:1)", "cell": {"name": "cell 2, site 93", "atoms_with_no_defect": "In24 Ga36 Zn12 O102", "side_Å": 12.98, "film's_density_g/cm³": 5.81}, "charge": "+2", "hydrogen_is": "one H on metal and a hydroxyl", "metals_about_the_vacant_site_in_the_perfect_film": "InGa2", "atoms_within_4_Å_of_the_defect_or_described_below,_by_their_numbers_in_this_cell,_xyz_in_Å": "the vacant site: -0.18 -0.34 -0.41; H 173: 0.00 0.00 0.00; H 174: 1.54 -1.84 -0.77; O 171: 2.23 -2.49 -0.96; Ga 47: -0.37 -0.49 1.57; In 9: -0.57 1.56 -1.06; O 90: -0.26 0.03 -2.49; O 158: 1.04 -1.91 1.43; O 98: 3.16 -0.29 0.03; Ga 54: 3.79 -1.31 -1.42; Ga 53: 2.07 -3.44 0.98; O 130: -0.39 -3.13 -1.57; Ga 49: -1.07 -1.61 -2.32; Ga 35: 1.19 -4.02 -1.96; O 86: -1.98 0.55 1.53; O 93: 0.94 0.54 2.41; O 110: -2.48 -1.55 -1.15; Ga 26: 2.55 -0.82 1.72; O 164: -0.35 2.88 0.62; O 102: 3.05 -0.51 -3.00; O 139: 1.67 -4.85 -0.28; O 118: -2.66 1.50 -1.20; O 117: 3.56 -2.50 1.62; O 138: 1.54 2.27 -1.67; O 153: 2.13 -3.43 -3.52; Zn 60: 1.01 2.39 1.98; Zn 61: 2.97 1.46 -0.53; Zn 66: -1.82 -3.38 -0.16; O 141: -1.17 -1.44 2.98; Ga 40: -3.58 -0.08 -1.26; In 17: 1.44 0.91 -3.36; O 167: 4.79 -2.83 -1.97; In 5: -2.30 2.60 1.69; O 123: 2.86 2.38 1.16; O 76: -0.82 -4.09 1.42", "atoms": [{"line": "O 1s of atom 171", "is": "a hydroxyl's O", "neighbours_(and_how_many_O_each_metal_has)": "Ga at 2.01 Å (5 O), Ga at 2.10 Å (5 O), Ga at 2.17 Å (5 O); H at 0.969 Å", "from_the_defect_Å": 0.97, "in_the_perfect_film": "Ga at 1.89 Å (5 O), Ga at 1.92 Å (5 O), Ga at 1.95 Å (5 O)", "moved_from_there_Å": 0.52, "initial-state_shift_in_r²SCAN_eV": 0.57, "of_which_the_change_from_the_perfect_film_eV": 1.41, "shift_with_the_hole_eV": {"r²SCAN": 1.34, "LAK": 1.45, "HSE06": 1.33}}, {"line": "Ga 2p of atom 47", "is": "the nearest metal to an H on metal", "neighbours": "O at 1.87, 1.89, 1.92 and 2.00 Å; H at 1.68 Å; nearest metal Ga at 2.94 Å", "from_the_defect_Å": 1.68, "in_the_perfect_film": "O at 1.85, 1.90, 1.92, 1.96 and 2.02 Å; nearest metal Ga at 2.90 Å", "moved_from_there_Å": 0.18, "initial-state_shift_in_r²SCAN_eV": -0.02, "of_which_the_change_from_the_perfect_film_eV": 0.45, "shift_with_the_hole_eV": {"r²SCAN": -0.15, "LAK": -0.18, "HSE06": -0.17}}], "other_atoms_within_4_Å": {"columns": "the atom (and its neighbours), its distance from the defect in Å, its initial-state shift in r²SCAN, and the change in that from the perfect film, in eV", "rows": ["In 9 (5 O and 1 H, was 6 O) 1.97 0.43 0.40", "O 90 (In2Ga, was In3Ga) 2.12 0.19 0.13", "O 158 (Ga3) 2.26 -0.22 0.51", "O 98 (Ga2Zn) 2.38 -0.13 0.22", "Ga 54 (5 O) 2.40 0.14 0.20", "Ga 53 (5 O) 2.43 0.28 0.60", "O 130 (Ga2Zn) 2.45 -0.13 0.43", "Ga 49 (4 O, was 5 O) 2.46 -0.13 0.32", "Ga 35 (5 O) 2.51 -0.10 0.41", "O 86 (In2Ga) 2.56 -0.46 0.22", "O 93 (Ga2Zn2) 2.65 0.14 0.05", "O 110 (Ga2Zn) 2.70 -0.12 0.44", "Ga 26 (5 O) 2.87 -0.03 0.31", "O 164 (In3Zn) 2.97 0.65 0.09", "O 102 (In3Ga) 3.01 0.32 -0.01", "O 139 (In2Ga2) 3.05 0.43 0.53", "O 118 (In2Ga) 3.19 0.06 0.06", "O 117 (Ga3) 3.20 -0.08 0.47", "O 138 (In2GaZn) 3.21 0.53 -0.02", "O 153 (In2GaZn) 3.24 -0.15 0.18", "Zn 60 (4 O) 3.27 0.22 -0.06", "Zn 61 (4 O) 3.35 -0.06 0.02", "Zn 66 (4 O) 3.46 -0.24 0.07", "O 141 (InGa2) 3.52 -0.04 0.13", "Ga 40 (4 O) 3.52 -0.17 0.07", "In 17 (6 O) 3.59 -0.13 -0.07", "O 167 (In2GaZn) 3.61 0.39 0.15", "In 5 (5 O) 3.86 0.26 0.06", "O 123 (InGaZn2) 3.90 0.23 0.04", "O 76 (InGaZn) 3.93 -0.05 0.22"]}, "initial-state_shifts_in_r²SCAN_of_the_cell's_100_O_other_than_a_hydroxyl's": {"mean_change_from_the_perfect_film_of_the_18_within_4_Å_eV": 0.21, "greatest_eV": {"here": 0.98, "at_the_same_sites_in_the_perfect_film": 1.0}, "number_over_+0.8_eV": {"here": 1, "at_the_same_sites_in_the_perfect_film": 1}}, "rough_addition_to_the_shifts_beside_the_defect_if_it_were_alone,_with_no_background_or_free_carriers,_as_a_point_charge_in_the_film's_calculated_static_permittivity_eV": 0.4, "mean_seconds_for_one_hole_on_16_vCPUs,_with_the_last_two_starting_from_r²SCAN's_orbitals": {"the start in PBEsol": 268, "r²SCAN": 436, "LAK": 618, "HSE06": 2756}, "run_times": ["r²SCAN ground state, with core levels and field gradients, in VASP, 2 runs (174 to 175 atoms): 697 to 795 s each on 16 vCPUs (AMD EPYC, Intel Xeon).", "single points with a core hole in r²SCAN, then LAK, then HSE06, in VASP, 2 runs (175 atoms): 4,025 to 4,133 s each on 16 vCPUs (AMD EPYC, Intel Xeon).", "LAK ground state, with core levels and field gradients, in VASP (175 atoms): 781 s on 16 vCPUs (AMD EPYC).", "HSE06 ground state, with core levels and field gradients, in VASP (175 atoms): 3,330 s on 16 vCPUs (Intel Xeon)."]}